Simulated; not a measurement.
{"property": "energy of a planar fault in a random alloy", "host": "Ir", "host_structure": "fcc", "alloy": "Ir(1−x)Ru(x) at x = 0.167", "fault": "intrinsic stacking fault on (1 1 1)", "series": ["The intrinsic stacking fault on (1 1 1) in fcc Ir(1−x)Ru(x)"], "definition": "The energy is the excess over the same cell before it slips, for each unit of area. It's the mean over six planes, each slipped in turn, with no atoms changing places, and so with no segregation. The alloy is taken as random, in the host's structure, and needn't be stable so.", "method": "r²SCAN, with plane waves and PAW, in a leaning periodic cell of 72 atoms with no vacuum, and one fault in its 13 Å. The cell is a special quasirandom one of our own making, with as many guests in each plane, annealed so that their pairs, and the changes in those on slipping, are near a random alloy's. Its volume and atoms were relaxed. After each slip the atoms and the cell's height relaxed again. The plane waves faded out smoothly about a cutoff of 570 eV, with Gaussian smearing of 0.2 eV, and energies are taken to zero width. It was relaxed on 3×3×2 k-points, and its energy is on 6×6×4. The DFT code's search for lower electronic states ran on each final structure, on the coarser mesh, and included magnetic ones. PBEsol and RPBE repeated every slip as single points on r²SCAN's structures, at 360 and 360 eV. The structures were scaled by 0.996 for PBEsol and 1.011 for RPBE, which brings the pure host to that functional's own volume. There is no spin–orbit coupling, and no vibration or temperature. r²SCAN took 3 such cells, from different seeds, and the energy is their mean. The other methods took the first alone, and add r²SCAN's change from that to the mean. The details below are the first's.", "known_errors": "The changes from the pure host missed their check against six measured alloys, of Cu, Ag, Ni and Ge. All fell, as measured, but five fell too far, and the median error was 91% (19 mJ/m²). In Cu that can take the energy below zero, where the measured ones stay positive. The one semiconductor was GeSi, whose measured change is within its own error. Real alloys needn't be random. Denser k-meshes moved three metallic alloys' energies by about 2 mJ/m² or less, which is up to a third of a small one. Six pure metals in this short cell were within 3 mJ/m² of their own records, which is 16% for Ag. Dilute cells from different seeds can be alike, and then understate the error. ", "fault_energy_mJ_per_m2": {"r2SCAN": 337, "PBEsol": 300, "RPBE": 274}, "agreement": "The methods agree on the sign. They span 63, or 21% of their mean size.", "by_cell_r2SCAN_mJ_per_m2": [337, 336, 336], "by_slip_mJ_per_m2": {"r2SCAN": [338, 344, 348, 338, 327, 331], "PBEsol": [300, 306, 310, 301, 290, 294], "RPBE": [275, 281, 284, 276, 266, 269]}, "standard_deviation_of_single_slips_r2SCAN_mJ_per_m2": 7.8, "at_the_fault_r2SCAN": {"on_the_coarser_mesh_mJ_per_m2": 301, "expansion_along_the_normal_ang": -0.02, "bonds_across_a_plane": {"Ir–Ir": {"count": 25.0, "mean_ang": 2.724}, "Ir–Ru": {"count": 10.0, "mean_ang": 2.706}, "Ru–Ru": {"count": 1.0, "mean_ang": 2.693}}}, "before_the_slip_r2SCAN": {"a_ang": 3.834, "a_over_the_host's": 0.9971, "bonds_in_the_cell": {"Ir–Ir": {"count": 300.0, "mean_ang": 2.715}, "Ir–Ru": {"count": 120.0, "mean_ang": 2.704}, "Ru–Ru": {"count": 12.0, "mean_ang": 2.683}}, "mean_bader_charges_e": {"Ir": -0.07, "Ru": 0.33}, "cell_ang": [[8.133, -4.696, 0.0], [0.0, 9.392, 0.0], [0.0, 0.0, 13.282]], "atoms_ang": ["Ir 1.354 0.785 1.114", "Ru 2.707 3.141 1.108", "Ir 4.059 0.782 1.110", "Ir 5.412 3.127 1.112", "Ir 6.792 0.782 1.108", "Ir 0.011 7.821 1.116", "Ru 1.366 5.467 1.101", "Ir 2.711 -1.568 1.118", "Ir 4.053 5.478 1.099", "Ir 5.416 -1.568 1.097", "Ir 6.775 -3.903 1.094", "Ir 0.012 3.138 1.106", "Ir 2.716 1.553 3.321", "Ir 4.060 3.902 3.320", "Ir 5.416 1.564 3.332", "Ir 6.787 3.905 3.336", "Ir 0.005 6.269 3.320", "Ru 1.369 -0.782 3.320", "Ir 2.705 6.275 3.306", "Ru 4.052 -0.783 3.328", "Ir 5.416 -3.121 3.320", "Ir 6.768 -0.778 3.320", "Ir 0.005 1.555 3.315", "Ir 1.362 3.917 3.309", "Ir -0.003 -0.008 5.531", "Ir 1.366 2.343 5.538", "Ir 2.719 -0.003 5.523", "Ru 4.077 2.352 5.527", "Ir 5.416 0.012 5.528", "Ru 6.762 2.350 5.540", "Ir -0.010 4.706 5.539", "Ir 1.343 7.048 5.518", "Ir 2.715 4.688 5.529", "Ir 4.074 -2.338 5.540", "Ir 5.429 4.686 5.548", "Ir 6.774 -2.352 5.545", "Ir 1.347 0.781 7.747", "Ir 2.719 3.127 7.739", "Ir 4.076 0.776 7.746", "Ir 5.428 3.134 7.731", "Ir 6.775 0.783 7.740", "Ir -0.010 7.834 7.739", "Ir 1.354 5.474 7.746", "Ir 2.730 -1.562 7.756", "Ir 4.085 5.487 7.758", "Ru 5.422 -1.579 7.764", "Ru 6.768 -3.899 7.755", "Ir -0.019 3.120 7.750", "Ir 2.718 1.556 9.961", "Ir 4.072 3.923 9.962", "Ir 5.421 1.554 9.954", "Ir 6.774 3.930 9.959", "Ir 0.000 6.261 9.961", "Ir 1.371 -0.777 9.961", "Ir 2.734 6.277 9.963", "Ru 4.077 -0.807 9.969", "Ru 5.420 -3.111 9.962", "Ir 6.751 -0.807 9.962", "Ir -0.025 1.563 9.955", "Ir 1.352 3.915 9.969", "Ir -0.005 0.011 12.173", "Ir 1.353 2.356 12.184", "Ir 2.719 -0.012 12.174", "Ir 4.062 2.354 12.178", "Ir 5.417 -0.025 12.164", "Ir 6.774 2.342 12.177", "Ir 0.001 4.692 12.189", "Ir 1.367 7.037 12.177", "Ir 2.713 4.704 12.191", "Ru 4.085 -2.343 12.156", "Ir 5.422 4.718 12.172", "Ru 6.762 -2.353 12.158"]}, "run_times": ["r²SCAN relaxation of the perfect crystal, in the DFT code (1 atoms): 14 s on 8 vCPUs (AMD EPYC).", "r²SCAN relaxation and single point of the perfect alloy, in the DFT code, 3 runs (72 atoms): 1,046 to 1,316 s each on 16 vCPUs (AMD EPYC).", "r²SCAN relaxation and single point of the alloy, slipped on one plane, in the DFT code, 18 runs (72 atoms): 786 to 1,268 s each on 16 vCPUs (AMD EPYC).", "PBEsol search for the perfect crystal's volume, in the DFT code (1 atoms): 5 s on 8 vCPUs (AMD EPYC).", "PBEsol single points on r²SCAN's structures, in the DFT code, 7 runs (72 atoms): 219 to 340 s each on 16 vCPUs (AMD EPYC).", "RPBE search for the perfect crystal's volume, in the DFT code (1 atoms): 4 s on 8 vCPUs (AMD EPYC).", "RPBE single points on r²SCAN's structures, in the DFT code, 7 runs (72 atoms): 226 to 376 s each on 16 vCPUs (AMD EPYC)."]}